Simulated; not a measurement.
{"formula": "NaBaP3O9", "space_group": "P2_12_12_1", "property": "refractive index and optical absorption", "method": {"name": "r²SCAN by independent particles, moved to HSE06's gap, without excitons, local fields, phonons or spin–orbit coupling", "program": "dft", "known_error": "In our tests on 54 crystals with direct gaps over 1.2 eV, it missed the refractive index measured below the gap by 3% on average, while Abbe numbers were about a quarter too high, and absorption near the edge was often only half the measured."}, "notes": ["The onsets share the error of HSE06's gap. In our tests on 19 crystals other than halides to which it gave over 6 eV, HSE06 missed the measured gap, mostly an edge of absorption, by 0.65 eV on average, and was usually too narrow.", "The remaining notes are on the crystal's structure and ground state.", "The gap in r²SCAN is typically 20 to 30% too narrow, by our tests."], "structure": {"cell": {"a": 5.773, "b": 11.09, "c": 12.32}, "sites": [["Na", "4a", 0.102, 0.0245, 0.3647], ["Ba", "4a", 0.0965, 0.3925, 0.4176], ["P", "4a", 0.09, 0.2996, 0.6854], ["P", "4a", 0.1022, 0.6512, 0.6438], ["P", "4a", 0.115, 0.9121, 0.6292], ["O", "4a", 0.0106, 0.0611, 0.9275], ["O", "4a", 0.0218, 0.999, 0.5481], ["O", "4a", 0.0846, 0.1805, 0.7593], ["O", "4a", 0.0816, 0.4028, 0.7766], ["O", "4a", 0.1062, 0.7785, 0.58], ["O", "4a", 0.1224, 0.8038, 0.8846], ["O", "4a", 0.1576, 0.062, 0.1807], ["O", "4a", 0.169, 0.3741, 0.1943], ["O", "4a", 0.1845, 0.6931, 0.1271]], "relaxed_in": "r²SCAN", "starting_structure": "a measured one from the Crystallography Open Database"}, "values": {"refractive_index_at_long_wavelengths": 1.58, "electronic_permittivity": 2.49, "refractive_index_at_589_nm": 1.59, "refractive_index_at_589_nm_by_polarisation": {"along a": 1.59, "along b": 1.58, "along c": 1.59}, "birefringence_at_long_wavelengths": 0.011, "birefringence_at_589_nm": 0.011, "abbe_number": 80, "onset_of_direct_absorption_at_1_per_μm_eV": 8.22, "onset_above_band_gap_eV": 0.77, "onset_of_direct_absorption_at_10_per_μm_eV": 9.08, "direct_absorption_at_589_nm_per_μm": 0, "efficiency_of_an_ideal_solar_cell_0.5_μm_thick_by_direct_absorption_percent": 0.0}, "ground_state": {"method": "r²SCAN", "program": "dft", "energy_above_hull_meV_per_atom": 0, "magnetic_order": "none"}, "notes_on_the_results": {"notes": ["Every transition is moved up by 1.14 eV, which makes the least direct gap 7.46 eV, as in HSE06. That is also its band gap.", "The transition across r²SCAN's least direct gap, at Γ, is weak: its Kane energy 2|p|²/m is 0.06 eV, as a mean over polarisations (0.18 along a, 0.00 along b and 0.00 along c). The first transition at that point whose mean Kane energy is 1 eV or more lies 1.12 eV higher.", "Direct absorption that is under 1 per μm, but can still matter in a thick piece, begins at the least direct gap of 7.46 eV.", "Some polarisation reaches 1 per μm at 8.02 eV, and at 8.36 eV all of them do, a spread of 0.34 eV. By axis, it is first reached at 8.02 eV along a, 8.36 eV along b and 8.15 eV along c.", "Up to 14 eV, the mean ε₂, smoothed by 0.1 eV, has a peak of 3.3 at 10.8 eV."]}, "run_times": {"this_property": ["HSE06 single point with band energies (56 atoms, 8 k-points, bands at 5 k-points): 89 s on 32 vCPUs (Intel Xeon).", "r²SCAN single point with independent-particle optics, 2 runs (56 atoms, 24 k-points): 41 s (1 k-point for the optics, 135 empty bands) and 10 min (199 empty bands, k·p interpolation between the k-points) on 16 vCPUs (AMD EPYC).", "Together these used 3.7 vCPU-hours."]}}